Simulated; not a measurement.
{"material": "amorphous Sb₃₃S₃₆Te₃₁", "nominal_atomic_percent": {"S": 36.0, "Sb": 33.0, "Te": 31.0}, "how_its_cells_were_made": "A learned potential (a NEP) cooled 6 melts of about 100 atoms (starting temperature 1200 K) at 0.7 K/ps, under 0.3 GPa, and another, PET-MAD, annealed them. VASP, in r²SCAN+rVV10 without spin, then relaxed each glass's atoms and volume at 0 K. The melts were cooled under a load, which was chosen to bring six trial glasses near their measured densities. So fast a quench leaves more disorder than a real glass has, and the composition may really crystallise or unmix.", "cell": "Number 4 of 6. One cell's values scatter about the glass's.", "atoms_in_the_cell": {"S": 37, "Sb": 34, "Te": 32}, "structure": {"method": "A learned potential's quench, last relaxed in r²SCAN+rVV10 by our DFT code.", "cubic_cell_side_angstrom": 14.672, "positions_angstrom": {"S": [[1.04, 6.31, 3.94], [12.46, 3.06, 5.91], [5.5, 5.09, 2.8], [14.2, 4.18, 11.21], [4.03, 0.55, 8.16], [10.27, 0.73, 4.9], [10.67, 3.89, 11.55], [12.57, 13.08, 3.21], [13.97, 1.78, 2.86], [1.36, 13.75, 4.35], [0.4, 8.86, 6.98], [0.65, 1.67, 7.28], [4.7, 13.25, 1.32], [2.87, 3.21, 9.89], [3.28, 3.97, 5.51], [1.08, 11.81, 11.91], [9.64, 5.6, 8.21], [7.27, 8.29, 13.35], [7.55, 11.08, 7.37], [2.3, 11.83, 7.4], [14.65, 13.93, 0.23], [5.96, 4.59, 8.29], [7.14, 10.42, 1.75], [6.21, 8.21, 9.67], [9.6, 1.78, 1.08], [4.18, 1.62, 2.81], [4.96, 11.94, 9.49], [8.22, 4.75, 0.15], [11.04, 9.73, 7.29], [1.88, 10.62, 0.52], [2.95, 9.1, 9.71], [8.95, 4.48, 3.6], [8.46, 10.38, 10.49], [9.59, 7.21, 11.02], [6.12, 1.4, 0.0], [14.46, 7.87, 10.48], [3.76, 6.99, 7.13]], "Sb": [[13.43, 6.49, 3.17], [8.08, 2.55, 13.68], [8.78, 4.13, 9.94], [10.66, 12.18, 7.14], [6.98, 3.1, 2.88], [3.33, 3.9, 2.95], [12.69, 0.54, 1.17], [0.89, 10.38, 8.89], [1.92, 0.98, 9.35], [10.65, 8.88, 4.93], [13.3, 7.55, 8.08], [5.08, 2.08, 10.21], [12.21, 5.69, 10.91], [10.2, 4.1, 1.48], [1.55, 8.42, 2.44], [13.42, 2.95, 8.16], [4.54, 6.32, 9.35], [1.17, 5.81, 10.45], [4.67, 10.77, 1.13], [8.76, 8.1, 8.84], [3.95, 1.19, 5.32], [5.3, 5.36, 6.01], [6.27, 13.23, 7.85], [9.95, 2.81, 6.13], [7.3, 8.03, 1.11], [13.74, 0.05, 4.7], [13.36, 12.33, 12.54], [4.76, 9.88, 8.2], [7.04, 10.51, 4.96], [1.1, 9.67, 13.09], [0.9, 11.5, 5.39], [14.58, 12.09, 1.88], [6.99, 13.99, 0.95], [9.41, 9.21, 12.48]], "Te": [[13.16, 2.55, 13.85], [10.19, 8.09, 1.65], [5.71, 4.16, 12.34], [12.52, 14.36, 10.18], [2.09, 1.63, 13.3], [10.5, 13.3, 13.9], [7.6, 12.55, 13.06], [9.45, 1.65, 8.71], [0.37, 5.32, 7.64], [7.98, 7.85, 5.28], [3.98, 0.14, 12.03], [7.67, 14.36, 10.96], [12.27, 10.29, 10.78], [13.41, 12.72, 7.43], [0.3, 6.43, 14.04], [11.8, 6.33, 5.56], [11.0, 0.86, 12.32], [5.04, 13.11, 5.23], [3.87, 8.47, 12.72], [6.62, 2.37, 5.71], [4.14, 7.44, 0.58], [3.4, 4.02, 13.95], [13.15, 10.28, 0.07], [3.17, 10.01, 4.11], [13.61, 9.33, 3.54], [9.41, 11.9, 4.12], [10.35, 12.25, 10.2], [10.61, 10.78, 1.28], [12.3, 6.75, 13.57], [7.93, 14.36, 4.82], [4.77, 11.13, 12.9], [0.24, 4.05, 0.85]]}}, "density": {"method": "The volume that VASP's r²SCAN+rVV10 gave after the learned potential's quench.", "known_error": "It was about 4% under the measured density in 32 chalcogenide glasses and films.", "g_per_cm3": 4.95}, "thermal_conductivity": {"method": "Calculated by the harmonic theory of Allen and Feldman, in r²SCAN+rVV10 without spin, by our plane-wave PAW DFT code. That relaxed the cell's atoms again at its volume, to 0.003 eV/Å, and found its force constants by perturbation theory, at 300 eV and Γ. They were interpolated to 4×4×4 wavevectors. The long-ranged forces of the Born charges are left out in this cell, where the filled and empty levels at that k-point, which may be a defect's, lie within 0.5 eV, and the levels there are smeared by 0.05 eV. A mode's diffusivity sums its couplings to the others by the heat flux, and we gave that sum's delta function a Gaussian's standard deviation of 0.36 meV, which is four spacings of the lower half of the modes. The modes have Bose–Einstein statistics, and the structure is frozen at every temperature. Anharmonicity, the long free paths of sound waves, any electrons' heat and a film's interfaces are left out.", "known_error": "It usually reads low, and it failed its check on changes. For about 35 chalcogenide glasses and films at room temperature, it gave a median of about 0.75 of the measured value, and 0.6 to 1.15 for eight in ten. Most bulk selenides read about 0.7, as did Ge₂Sb₂Te₅, the best-measured film, while one laboratory's films and two Te-rich glasses mostly read high. It followed the changes among bulk Ge–Ga–Se glasses, but among like tellurides it did worse than assuming none. Other temperatures are unchecked, and many such glasses soften or crystallise below 600 K.", "cautions": ["Some of these results are doubtful; see the notes after them."], "at_300_k_w_per_m_k": 0.172, "along_x_y_and_z_at_300_k_w_per_m_k": [0.188, 0.159, 0.168], "by_temperature_w_per_m_k": {"100 K": 0.152, "150 K": 0.163, "200 K": 0.168, "250 K": 0.17, "300 K": 0.172, "400 K": 0.173, "500 K": 0.174, "600 K": 0.174}, "notes_on_the_results": {"cautions": ["In this cell, some interpolated modes away from Γ are imaginary, and are left out."]}}, "run_times": ["r²SCAN+rVV10 relaxation, perturbation theory and Allen–Feldman sums in our DFT code (103 atoms): 965 s on 16 vCPUs (AMD EPYC)."]}